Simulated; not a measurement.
{"formula": "C19H14FeNO3Re", "space_group": "P-1", "property": "Bader charges", "method": {"name": "r²SCAN+rVV10, with Bader's analysis of the density", "program": "our DFT code", "known_error": "In our tests on over 100 crystals, our DFT code's and VASP's mean charges of an element differed by 0.01 e in the median, and by about 0.3 e at most, in perchlorates, where our DFT code's match a calculation with all the electrons."}, "notes": ["Sites are numbered by element in the order of the structure's list, and are given only where an element's atoms differ by 0.05 e or more.", "A Bader charge is not an oxidation state: in a salt it's usually smaller, and in an alloy it also counts how the atoms share the space.", "Our own script averages the atoms' charges, and gives any maximum of the density on a bond between two like atoms of a non-metal or metalloid to those atoms.", "The values leave out spin–orbit coupling."], "caution": "The crystal's structure or ground state is in some doubt; see the notes after the results.", "structure": {"cell": {"a": 7.686, "b": 9.836, "c": 11.281, "alpha": 98.7, "beta": 104.98, "gamma": 98.35}, "sites": [["N", "2i", 0.2043, 0.4172, 0.4961], ["H", "2i", 0.0283, 0.7009, 0.4789], ["H", "2i", 0.0855, 0.7727, 0.9823], ["H", "2i", 0.1093, 0.3513, 0.7235], ["H", "2i", 0.1639, 0.3691, 0.2343], ["H", "2i", 0.1607, 0.5752, 0.1114], ["H", "2i", 0.2228, 0.6035, 0.3622], ["H", "2i", 0.2968, 0.8593, 0.6728], ["H", "2i", 0.3508, 0.5048, 0.9334], ["H", "2i", 0.3648, 0.9164, 0.9232], ["H", "2i", 0.3388, 0.1118, 0.7052], ["H", "2i", 0.3947, 0.3264, 0.1292], ["H", "2i", 0.4365, 0.7488, 0.0704], ["H", "2i", 0.4724, 0.1997, 0.5263], ["H", "2i", 0.4757, 0.3795, 0.3839], ["Re", "2i", 0.0133, 0.0626, 0.2241], ["Fe", "2i", 0.4807, 0.3968, 0.7357], ["C", "2i", 0.0343, 0.7266, 0.6739], ["C", "2i", 0.0358, 0.3005, 0.2248], ["C", "2i", 0.0495, 0.332, 0.4582], ["C", "2i", 0.0957, 0.7742, 0.889], ["C", "2i", 0.0984, 0.1224, 0.8651], ["C", "2i", 0.1128, 0.9929, 0.3712], ["C", "2i", 0.208, 0.8211, 0.7255], ["C", "2i", 0.2269, 0.048, 0.1716], ["C", "2i", 0.2247, 0.4308, 0.7276], ["C", "2i", 0.2444, 0.8494, 0.8576], ["C", "2i", 0.2713, 0.6476, 0.1823], ["C", "2i", 0.2805, 0.4705, 0.6232], ["C", "2i", 0.3019, 0.6639, 0.3147], ["C", "2i", 0.3529, 0.5124, 0.8392], ["C", "2i", 0.4169, 0.7395, 0.1605], ["C", "2i", 0.4458, 0.5754, 0.6725], ["C", "2i", 0.4648, 0.7669, 0.374], ["C", "2i", 0.464, 0.1865, 0.7208], ["C", "2i", 0.4887, 0.6014, 0.8055], ["O", "2i", 0.1731, 0.2325, 0.9236], ["O", "2i", 0.1715, 0.9554, 0.4632], ["O", "2i", 0.3553, 0.0465, 0.136]], "relaxed_in": "r²SCAN+rVV10", "starting_structure": "a measured one from the Crystallography Open Database"}, "values": {"mean_charges_e": {"N": -1.3, "H": 0.09, "Re": 1.29, "Fe": 0.84, "C": 0.08, "O": -1.22}, "charges_of_unlike_sites_e": {"H1": 0.06, "H2": 0.11, "H3": 0.07, "H4": 0.13, "H5": 0.06, "H6": 0.1, "H7": 0.12, "H8": 0.08, "H9": 0.12, "H10": 0.08, "H11": 0.09, "H12": 0.07, "H13": 0.07, "H14": 0.1, "C1": -0.13, "C2": -0.16, "C3": 0.75, "C4": -0.17, "C5": 0.85, "C6": 0.86, "C7": -0.17, "C8": 0.86, "C9": -0.16, "C10": -0.14, "C11": -0.16, "C12": 0.36, "C13": -0.16, "C14": -0.14, "C15": -0.15, "C16": -0.16, "C17": -0.14, "C18": -0.14, "C19": -0.15}, "mean_basin_volumes_Å3": {"N": 15.8, "H": 6.5, "Re": 16.4, "Fe": 10.2, "C": 10.5, "O": 19.2}}, "ground_state": {"method": "r²SCAN+rVV10", "program": "our DFT code", "energy_above_hull_meV_per_atom": 256, "magnetic_order": "none"}, "notes_on_the_results": {"notes": ["The basins leave out 2% of the cell, where the density is under 0.001 electrons per bohr³.", "The remaining notes are on the crystal's structure and ground state.", "In our tests on crystals of molecules, so narrow a gap in r²SCAN+rVV10 was typically 40 to 50% narrower than HSE06's."]}, "run_times": {"this_property": ["Our DFT code, r²SCAN+rVV10 single point with Bader charges (78 atoms, 60 k-points): 42 s on 16 vCPUs (AMD EPYC)."]}}